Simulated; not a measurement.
{"formula": "Y4C5", "space_group": "Pbam", "property": "phonon spectrum", "method": {"name": "harmonic phonons by finite displacements in r²SCAN", "program": "Our DFT code for the forces and phonopy 4.13 for the interpolation, with our own scripts for the force constants and sums", "known_error": "In our tests of r²SCAN, 11 of 136 crystals with a measured structure had an imaginary mode, and in 7 crystals whose lowest mode was at 20i to 73i cm⁻¹, VASP's lay within 9 cm⁻¹ of it."}, "notes": ["The force constants are from frozen waves at 12 distinct wavevectors, on a superlattice that is at least 13 Å across.", "The electrons are smeared by 0.15 eV, which weakens any anomaly that comes from the Fermi surface.", "The zone's boundary is listed only where a wave doubles the cell.", "In a metal an imaginary mode can depend on the functional: in our test on a compound without moments, one of about 70i cm⁻¹ in r²SCAN was a real 75 in PBEsol.", "The k-points can move a metal's low modes far: in our tests a denser mesh raised one by half in one metal, and made a large imaginary one real in another.", "The dispersion's lines are in the reciprocal axes of the conventional cell, and run from Γ up to the wave that doubles the primitive cell. A point with * is interpolated, which is least sure for the lowest branches, and can make a real mode imaginary. A mode with * that lies below the lowest calculated one may be the interpolation's own error.", "A negative frequency is an imaginary one.", "Wavevectors q are in the reciprocal axes of the conventional cell."], "caution": "Some of these results are doubtful; see the notes after them.", "structure": {"cell": {"a": 6.592, "b": 11.963, "c": 3.673}, "sites": [["Y", "4g", 0.1067, 0.1957, 0], ["Y", "4h", 0.2434, 0.9574, 0.5], ["C", "2a", 0, 0, 0], ["C", "4h", 0.0992, 0.656, 0.5], ["C", "4h", 0.1387, 0.7645, 0.5]], "relaxed_in": "r²SCAN", "starting_structure": "a calculated one from the Materials Project"}, "values": {"has_imaginary_modes": true, "most_imaginary_frequency_cm-1": -145, "most_imaginary_at": "q = (0, 1/2, 0)", "highest_frequency_cm-1": 1475, "optical_frequencies_at_gamma_cm-1": [-142, -96, 86, 88, 99, 123, 127, 132, 135, 148, 148, 150, 152, 163, 169, 173, 177, 180, 201, 203, 207, 214, 220, 290, 302, 315, 316, 336, 338, 359, 360, 365, 381, 428, 428, 439, 454, 464, 464, 473, 479, 485, 487, 493, 494, 498, 503, 1390, 1403, 1450, 1475], "frequencies_at_zone_boundary_cm-1": {"q = (0, 1/2, 0)": [-145, -145, 49, 49, 63, 63, 91, 91, 126, 126, 128, 128, 137, 137, 162, 162, 167, 167, 174, 174, 190, 190, 203, 203, 218, 218, 299, 299, 316, 316, 337, 337, 362, 362, 365, 365, 428, 428, 450, 450, 458, 458, 477, 477, 489, 489, 493, 493, 497, 497, 1396, 1396, 1461, 1461], "q = (1/2, 0, 0)": [67, 67, 82, 82, 117, 117, 128, 128, 131, 131, 135, 135, 153, 153, 154, 154, 164, 164, 184, 184, 206, 206, 211, 211, 252, 252, 295, 295, 327, 327, 330, 330, 358, 358, 372, 372, 430, 430, 441, 441, 460, 460, 485, 485, 487, 487, 496, 496, 496, 496, 1425, 1425, 1447, 1447], "q = (1/2, 1/2, 0)": [67, 67, 84, 84, 126, 126, 128, 128, 130, 130, 142, 142, 148, 148, 150, 150, 160, 160, 182, 182, 208, 208, 209, 209, 251, 251, 298, 298, 327, 327, 329, 329, 354, 354, 370, 370, 430, 430, 435, 435, 461, 461, 490, 490, 491, 491, 491, 491, 493, 493, 1433, 1433, 1437, 1437], "q = (0, 1/2, 1/2)": [80, 80, 117, 117, 129, 129, 135, 135, 156, 156, 158, 158, 160, 160, 169, 169, 175, 175, 183, 183, 194, 194, 209, 209, 209, 209, 278, 278, 328, 328, 350, 350, 358, 358, 376, 376, 378, 378, 451, 451, 466, 466, 470, 470, 471, 471, 487, 487, 498, 498, 1355, 1355, 1423, 1423], "q = (0, 0, 1/2)": [86, 107, 113, 120, 128, 129, 132, 132, 143, 150, 158, 162, 163, 168, 169, 169, 171, 176, 184, 190, 192, 195, 201, 203, 210, 213, 274, 275, 327, 333, 346, 348, 355, 368, 369, 375, 377, 380, 445, 452, 463, 468, 469, 469, 470, 478, 481, 487, 493, 506, 1341, 1367, 1408, 1437], "q = (1/2, 1/2, 1/2)": [119, 119, 132, 132, 144, 144, 153, 153, 155, 155, 164, 164, 166, 166, 169, 169, 185, 185, 186, 186, 192, 192, 212, 212, 245, 245, 274, 274, 337, 337, 357, 357, 358, 358, 365, 365, 365, 365, 449, 449, 472, 472, 475, 475, 478, 478, 493, 493, 504, 504, 1390, 1390, 1397, 1397], "q = (1/2, 0, 1/2)": [121, 121, 130, 130, 142, 142, 149, 149, 154, 154, 162, 162, 165, 165, 174, 174, 185, 185, 185, 185, 193, 193, 212, 212, 238, 238, 275, 275, 341, 341, 351, 351, 357, 357, 367, 367, 367, 367, 445, 445, 468, 468, 476, 476, 480, 480, 492, 492, 504, 504, 1376, 1376, 1408, 1408]}, "dispersion_cm-1": {"(ζ, 0, 0)": {"ζ = 0": [-142, -96, 0, 0, 0, 86, 88, 99, 123, 127, 132, 135, 148, 148, 150, 152, 163, 169, 173, 177, 180, 201, 203, 207, 214, 220, 290, 302, 315, 316, 336, 338, 359, 360, 365, 381, 428, 428, 439, 454, 464, 464, 473, 479, 485, 487, 493, 494, 498, 503, 1390, 1403, 1450, 1475], "ζ = 1/4*": [14, 38, 72, 78, 82, 105, 109, 114, 119, 133, 134, 137, 150, 154, 155, 157, 162, 162, 172, 176, 195, 202, 208, 209, 216, 217, 285, 304, 319, 320, 334, 336, 360, 360, 366, 377, 429, 429, 442, 447, 462, 464, 481, 485, 487, 489, 490, 495, 497, 500, 1401, 1418, 1444, 1468], "ζ = 1/2": [67, 67, 82, 82, 117, 117, 128, 128, 131, 131, 135, 135, 153, 153, 154, 154, 164, 164, 184, 184, 206, 206, 211, 211, 252, 252, 295, 295, 327, 327, 330, 330, 358, 358, 372, 372, 430, 430, 441, 441, 460, 460, 485, 485, 487, 487, 496, 496, 496, 496, 1425, 1425, 1447, 1447]}, "(0, ζ, 0)": {"ζ = 0": [-142, -96, 0, 0, 0, 86, 88, 99, 123, 127, 132, 135, 148, 148, 150, 152, 163, 169, 173, 177, 180, 201, 203, 207, 214, 220, 290, 302, 315, 316, 336, 338, 359, 360, 365, 381, 428, 428, 439, 454, 464, 464, 473, 479, 485, 487, 493, 494, 498, 503, 1390, 1403, 1450, 1475], "ζ = 1/4*": [-147, -119, 25, 37, 51, 71, 82, 112, 117, 122, 131, 135, 138, 143, 156, 160, 165, 169, 172, 176, 182, 200, 202, 206, 215, 220, 293, 302, 315, 316, 336, 338, 359, 362, 364, 375, 428, 428, 442, 454, 460, 462, 475, 478, 486, 489, 493, 494, 496, 501, 1392, 1401, 1453, 1471], "ζ = 3/8*": [-148, -134, 37, 51, 60, 72, 74, 105, 119, 124, 130, 133, 135, 139, 160, 161, 166, 168, 172, 175, 185, 195, 202, 205, 216, 219, 296, 301, 315, 316, 337, 338, 360, 363, 364, 369, 428, 428, 446, 454, 458, 460, 476, 477, 488, 491, 491, 495, 495, 499, 1393, 1399, 1456, 1466], "ζ = 1/2": [-145, -145, 49, 49, 63, 63, 91, 91, 126, 126, 128, 128, 137, 137, 162, 162, 167, 167, 174, 174, 190, 190, 203, 203, 218, 218, 299, 299, 316, 316, 337, 337, 362, 362, 365, 365, 428, 428, 450, 450, 458, 458, 477, 477, 489, 489, 493, 493, 497, 497, 1396, 1396, 1461, 1461]}, "(0, 0, ζ)": {"ζ = 0": [-142, -96, 0, 0, 0, 86, 88, 99, 123, 127, 132, 135, 148, 148, 150, 152, 163, 169, 173, 177, 180, 201, 203, 207, 214, 220, 290, 302, 315, 316, 336, 338, 359, 360, 365, 381, 428, 428, 439, 454, 464, 464, 473, 479, 485, 487, 493, 494, 498, 503, 1390, 1403, 1450, 1475], "ζ = 1/4": [-91, -39, 69, 76, 111, 117, 119, 123, 124, 149, 150, 153, 153, 157, 164, 164, 172, 173, 174, 187, 188, 193, 197, 202, 212, 213, 281, 286, 326, 329, 344, 345, 356, 362, 364, 373, 419, 421, 449, 457, 459, 462, 470, 472, 473, 481, 486, 489, 494, 497, 1369, 1390, 1431, 1454], "ζ = 1/2": [86, 107, 113, 120, 128, 129, 132, 132, 143, 150, 158, 162, 163, 168, 169, 169, 171, 176, 184, 190, 192, 195, 201, 203, 210, 213, 274, 275, 327, 333, 346, 348, 355, 368, 369, 375, 377, 380, 445, 452, 463, 468, 469, 469, 470, 478, 481, 487, 493, 506, 1341, 1367, 1408, 1437]}}, "density_of_states": {"bin_width_cm-1": 100, "percent_of_modes": [5, 35, 11, 16, 23, 1, 0, 0, 0, 0, 0, 0, 0, 2, 5], "percent_imaginary": 0.8}, "mean_frequency_cm-1": null, "zero_point_energy_meV_per_atom": null, "vibrational_entropy_J_per_K_mol_atoms": null, "isochoric_heat_capacity_J_per_K_mol_atoms": null}, "ground_state": {"method": "r²SCAN", "program": "our DFT code", "energy_above_hull_meV_per_atom": 0, "magnetic_order": "none"}, "notes_on_the_results": {"notes": ["The imaginary modes weren't calculated again with more k-points, although too few can make one where the bands are steep.", "There are imaginary modes at 4 of the 12 wavevectors that were calculated. The lowest calculated mode is 145i cm⁻¹ at q = (0, 1/2, 0). It has 87% of its kinetic energy on C and 13% on Y, and moves the atoms mostly along a. C moves furthest. So the crystal, as calculated, would distort at 0 K, unless zero-point motion prevents it. Heat can make such a structure stable, which harmonic phonons can't show.", "The sums over the modes don't count as values, since they need every mode to be real. With every imaginary mode, which is 0.8% of all, taken as a real one of the same size, the sums over the zone give a mean frequency of 363 cm⁻¹, a zero-point energy of 67.4 meV per atom, and at 298 K an entropy of 21.7 and a heat capacity of 19.6 J/(K·mol of atoms). The lowest gap in the spectrum runs from 305 to 315 cm⁻¹."]}, "run_times": {"this_property": ["Our DFT code, r²SCAN single point, 109 runs: from 19 s (18 atoms, 384 k-points) to 4.3 min (72 atoms, 96 k-points) on 16 vCPUs (AMD EPYC), summing to 3.5 h.", "phonopy, phonon spectrum and thermal properties from given force constants (18 atoms): 2 s on 4 vCPUs (Intel Xeon).", "phonopy, phonon density of states from given force constants (18 atoms): 1 s on 4 vCPUs (Intel Xeon).", "phonopy, phonon dispersion from given force constants (18 atoms): 1 s on 4 vCPUs (Intel Xeon).", "Together these used 56 vCPU-hours."]}}